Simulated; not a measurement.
{"formula": "Ba2Ca2Mg", "space_group": "I4/mmm", "property": "electric field gradients and quadrupole couplings", "method": {"name": "r²SCAN", "program": "dft", "known_error": "In our tests on 74 crystals, 83 quadrupole couplings of various elements lay typically 10% from the measured ones, and within 25% four times in five, though small ones can be far off."}, "notes": ["The gradients are for atoms at rest. Vzz is the tensor's principal value of largest size. A coupling is the size of eQVzz/h, for the isotope's tabulated quadrupole moment Q (Stone, IAEA, INDC(NDS)-0833, 2021)."], "caution": "Some of these results are doubtful; see the notes after them.", "values": {"sites": {"Ba": {"Vzz_1e21_V_per_m2": -1.15, "asymmetry": 0.0, "isotope": "137Ba", "quadrupole_coupling_size_MHz": 6.54, "highest_NQR_line_MHz": 3.27}, "Ca": {"Vzz_1e21_V_per_m2": 0.19, "asymmetry": 0.0, "isotope": "43Ca", "quadrupole_coupling_size_MHz": 0.19, "highest_NQR_line_MHz": 0.041}, "Mg": {"Vzz_1e21_V_per_m2": 0.08, "asymmetry": 0.0, "Vzz_axis": "along c", "isotope": "25Mg", "quadrupole_coupling_size_MHz": 0.379, "highest_NQR_line_MHz": 0.114}}}, "structure": {"cell": {"a": 4.372, "c": 24.726}, "sites": [["Ba", "4e", 0, 0, 0.4144], ["Ca", "4e", 0, 0, 0.2034], ["Mg", "2a", 0, 0, 0]], "relaxed_in": "r²SCAN", "starting_structure": "a calculated one from the Alexandria database"}, "ground_state": {"method": "r²SCAN", "program": "dft", "energy_above_hull_meV_per_atom": 32, "magnetic_order": "none"}, "notes_on_the_results": {"notes": ["At Mg, a coarser mesh of k-points changes the gradient by 10%.", "At Ba and Ca, a coarser mesh of k-points may change the gradient by up to a quarter, or by 0.04 × 10²¹ V/m² where it is small."]}, "run_times": {"this_property": ["r²SCAN single point with electric field gradients (5 atoms, 2,048 k-points): 9 s on 16 vCPUs (AMD EPYC).", "r²SCAN single point with electric field gradients (5 atoms, 1,125 k-points): 21 s on 4 vCPUs (AMD EPYC).", "Together these used 3.8 vCPU-minutes."]}}